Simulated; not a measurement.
{"formula": "Na5PuS5", "space_group": "C2/m", "property": "orbital make-up of the electronic states", "method": {"name": "r²SCAN, with Löwdin's projections of the states", "program": "our DFT code", "known_error": "In our tests on 61 crystals, our DFT code and VASP agreed within 0.05 eV on a centre and 1 point on a share nine times in ten, but another choice of orbitals often changes a share by 10 to 60% of itself, and typically moves a centre by 0.1 eV, or by 0.3 for an early metal's d and 0.7 for a metal's p."}, "notes": ["Our DFT code projects the states on free atoms' orbitals, made orthogonal by Löwdin's method, and our own script averages over energy, so counts and shares are approximate.", "A shell's centre is the mean energy of the middle 80% of its filled states, over all its element's atoms, and its marks are the means around their 10% and 90% points. Its count includes its share of the bonds, so a formally empty shell has one too.", "Energies are from the valence-band top, and states are counted down to −12 eV, or −17 for Pu 6d and S 3p. A shell may have gaps between its marks, so its centre is a mean and needn't be a level. Weight in a distant band can pull a mark far out, and the centre too.", "In reality the 5f states of Pu are much changed by spin–orbit coupling and by correlation, which are left out, so their figures are only a rough guide.", "The shares of the highest filled and the lowest empty state are means over any states that are degenerate with them. Those within 0.3 eV can differ, since a flatter band nearby can outweigh that state.", "The rest of the states lies in shells that aren't named, such as most elements' outer s, or in no orbital, as between the atoms. Most metals' empty p shells aren't projected on, so their neighbours' counts and shares take in part of that weight.", "The d shell of Pu is wide enough to take in part of the neighbours' states, so its weight in the filled states can be too high.", "The remaining notes are on the crystal's structure and ground state.", "A partly filled 5f shell has several states in r²SCAN, and a calculation can end in one that is up to 0.1 eV per atom above the lowest, with another gap and another ranking of the magnetic orders.", "r²SCAN puts the filled 5f levels of plutonium too high and the empty ones too low, so the real gap may be much wider than r²SCAN's.", "r²SCAN can choose the wrong magnetic order, or give one to a crystal that really has none."], "caution": "The crystal's structure or ground state is in some doubt; see the notes after the results.", "values": {"filled_shells": {"Pu 6d": {"electrons_per_atom": 2.7, "centre_eV": null, "lower_mark_eV": null, "upper_mark_eV": -1.4}, "Pu 5f": {"electrons_per_atom": 5.0, "centre_eV": -1.3, "lower_mark_eV": -1.9, "upper_mark_eV": -0.4}, "S 3p": {"electrons_per_atom": 4.9, "centre_eV": -1.28, "lower_mark_eV": -2.4, "upper_mark_eV": -0.2}}, "shares_within_0.3_eV_of_the_valence_band_top_percent": {"S 3p": 89, "Pu 5f": 9, "the rest": 2}, "shares_within_0.3_eV_of_the_conduction_band_bottom_percent": {"Pu 5f": 73, "S 3p": 23, "the rest": 4}, "shares_of_the_highest_filled_state_percent": {"S 3p": 98, "Pu 5f": 1, "the rest": 1}, "shares_of_the_lowest_empty_state_percent": {"Pu 5f": 99, "S 3p": 1, "the rest": 1}}, "structure": {"cell": {"a": 13.073, "b": 5.469, "c": 7.853, "beta": 108.44}, "sites": [["Na", "2a", 0, 0, 0], ["Na", "4i", 0.3086, 0, 0.1775], ["Na", "4i", 0.3193, 0, 0.6406], ["Pu", "2c", 0, 0, 0.5], ["S", "2d", 0, 0.5, 0.5], ["S", "4i", 0.142, 0, 0.3328], ["S", "4i", 0.1532, 0, 0.8114]], "relaxed_in": "r²SCAN", "starting_structure": "a calculated one from the Alexandria database"}, "ground_state": {"method": "r²SCAN", "program": "our DFT code", "energy_above_hull_meV_per_atom": 71, "magnetic_order": "antiferromagnetic"}, "notes_on_the_results": {"notes": ["Part of Pu 6d lies far down, among the s bands, which pull its lower mark down to −11.2 eV, and can pull its centre too, which comes out at −3.98 eV, so neither is given as a value.", "The remaining notes are on the crystal's structure and ground state.", "The ground state's moments on plutonium are the spins alone, without the orbital moments that spin–orbit coupling brings. The real moments on plutonium, and their order, may be quite different, or they may vanish."]}, "run_times": {"this_property": ["Our DFT code, r²SCAN single point with density of states (22 atoms, 80 k-points, 441-point k-mesh for the density of states, spin-polarised): 3.1 min on 16 vCPUs (Intel Xeon)."]}}